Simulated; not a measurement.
{"formula": "Ca6Ag2Al", "space_group": "Fmmm", "property": "optical response and colour of a metal", "method": {"name": "r²SCAN", "program": "dft", "known_error": "In our tests on 21 metals, its reflectance near 633 nm missed the measured one by 4 percentage points in the median, but by 19 to 28 in copper, TiN and AuAl₂, and in an earlier test by 38 in VN."}, "notes": ["The spectrum is that of independent particles, without local fields or spin–orbit coupling. The free electrons' damping isn't calculated, but taken as 0.1 eV. The transitions between bands are smeared by 0.1 eV, and their lifetimes, which would smooth peaks and dips, are left out.", "A reflectance is a flat surface's at normal incidence, and the colour is that of its mirror reflection in daylight. They and ε are means over polarisations. The film is free-standing and has that mean ε, and the sunlight is AM1.5G. The sphere is far smaller than the wavelength, and a value for a range is a mean over photon energy.", "r²SCAN puts the filled d bands of Ag too high, so any transitions from them begin too low, in a true metal by some tenths of an eV.", "The lowest plasmon is taken as the first energy at which ε₁ rises through zero with an ε₂ under 2, or under 5 if that zero is sharp. The strongest peak of energy loss can lie far higher."], "values": {"unscreened_plasma_energy_of_free_electrons_eV": 2.98, "least_unscreened_plasma_energy_over_polarisations_eV": 2.31, "polarisation_of_plasmon_and_onset": "along b", "lowest_plasmon_eV": 3.45, "interband_onset_eV": null, "width_of_clear_window_above_plasmon_eV": 0.0, "reflectance_percent": {"450 nm": 47, "550 nm": 74, "633 nm": 77, "650 nm": 78}, "permittivity_at_633_nm": {"ε1": -11, "ε2": 5.8}, "interband_ε2": {"0.5 eV": 126, "0.75 eV": 39, "1 eV": 19, "1.25 eV": 16, "1.5 eV": 17, "2 eV": 5.3, "3 eV": 3.4, "5 eV": 3.1}, "plasmonic_quality_−ε1/ε2_at_633_nm": 1.8, "colour_CIELAB": {"L*": 88, "a*": -4, "b*": 22, "C*": 22}, "sunlight_absorbed_by_an_opaque_piece_percent": 30, "daylight_through_a_10_nm_film_percent": 59, "width_of_hyperbolic_range_eV": 0.0, "absorption_of_a_small_sphere_in_water_um2_per_um3": {"400 to 700 nm": 54, "700 to 1350 nm": 5.4}, "mean_interband_ε2_from_800_to_2500_nm": 33}, "structure": {"cell": {"a": 5.275, "b": 13.372, "c": 15.845}, "sites": [["Ca", "8h", 0, 0.3616, 0], ["Ca", "16m", 0, 0.1331, 0.169], ["Ag", "8i", 0, 0, 0.3424], ["Al", "4a", 0, 0, 0]], "relaxed_in": "r²SCAN", "starting_structure": "a calculated one from the Alexandria database"}, "ground_state": {"method": "r²SCAN", "program": "dft", "energy_above_hull_meV_per_atom": 40, "magnetic_order": "none"}, "notes_on_the_results": {"notes": ["The free electrons' plasma energy is 2.98 eV (2.5 along a, 3.9 along b and 2.3 along c). The plasmon is given for light polarised along b, where the crystal conducts best. With the transitions between bands, the lowest plasmon lies at 3.45 eV, where that polarisation's ε₁ rises through zero and ε₂, with the free electrons' part, is 2.5. With such a loss a zero counts only if its width is under a fifth of its energy, and this one's width is 0.69 eV. By axis, the lowest plasmons are: none under 8 eV (a zero at 0.19 eV is too damped) along a, 3.45 eV along b and none under 8 eV (a zero at 0.13 eV is too damped) along c.", "Up to 8 eV, the mean ε₂ of the transitions between bands has a local peak of 3.7 at 4.3 eV. For light polarised along b, the ε₂ of the transitions between bands is already over 1 at 0.3 eV, the lowest energy that is looked at, so no onset is given. It is over 1 at the plasmon, so no clear window, in which it would stay under 1, opens there.", "At 633 nm, depending on the polarisation, it reflects 75% along a, 79% along b and 77% along c, a contrast of 4 points.", "Between 0.5 and 5 eV, a small sphere of it in water absorbs with its most prominent peak at 2.52 eV, where its cross-section for each volume is 93 μm² per μm³ and ε is −2.9 + 2.4i for the polarisation that absorbs most. The sphere's plasmon needs ε₁ near −3.5 and a small ε₂.", "From 3.45 eV to 4.25 eV, ε₁ is negative for one polarisation and positive for another, and that is the widest of several such stretches. But to count as hyperbolic it has to be larger in size than ε₂ in both, and no such range is 0.05 eV wide. Within that stretch it comes nearest at 3.57 eV, where ε is −0.99 + 3.3i along a, 0.89 + 2.9i along b and −0.63 + 3.5i along c."]}, "run_times": {"this_property": ["r²SCAN single point with independent-particle optics (9 atoms, 256 k-points, 128-point k-mesh for the optics, 158 bands, k·p interpolation between the k-points): 2.8 min on 4 vCPUs (Intel Xeon)."]}}